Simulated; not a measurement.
{"formula": "MgFe2B6", "space_group": "Immm", "property": "plasma frequency and Fermi velocity", "method": {"name": "r²SCAN", "program": "The DFT code and BoltzTraP2 26.3.1", "known_error": "In our tests on 28 metals, its plasma frequencies missed the measured ones by 13% in the median and were mostly too high, most of all in the magnets Fe and FeSn, at 1.7 and 2.6 times the measured."}, "notes": ["BoltzTraP2 interpolated the bands from 4301 irreducible k-points. The sums over the Fermi surface are at 300 K, without spin–orbit coupling. The plasma frequency is Drude's, unscreened. All electrons are taken to have one mean free path λ, which isn't calculated. Correlations that make electrons heavier are left out.", "These are the figures of the magnetic order that is given, and can change much with that order.", "The remaining notes are on the crystal's structure and ground state.", "r²SCAN puts the magnetic metals Cr, Fe and Co too low in energy beside many of their compounds, so one that has been made can seem unstable, most of all where that element is among its competing phases.", "r²SCAN can give a metal moments that are too large, or that the real one lacks, and can choose the wrong order."], "structure": {"cell": {"a": 2.96, "b": 6.126, "c": 8.378}, "sites": [["Mg", "2a", 0, 0, 0], ["Fe", "4j", 0.5, 0, 0.348], ["B", "4h", 0, 0.1522, 0.5], ["B", "8l", 0, 0.2441, 0.3077]], "relaxed_in": "r²SCAN", "starting_structure": "a calculated one from the Alexandria database"}, "values": {"plasma_frequency_eV": 1.68, "rms_fermi_velocity_1e5_m_per_s": 2.82, "resistivity_times_mean_free_path_1e-16_ohm_m2": 52.3, "lowest_plasma_frequency_eV": 1.56, "highest_plasma_frequency_eV": 1.81, "resistivity_times_mean_free_path_along_best_axis_1e-16_ohm_m2": 43.8, "resistivity_times_mean_free_path_along_worst_axis_1e-16_ohm_m2": 64.4}, "ground_state": {"method": "r²SCAN", "program": "dft", "energy_above_hull_meV_per_atom": 63, "magnetic_order": "antiferromagnetic"}, "notes_on_the_results": {"notes": ["The plasma frequency is 1.81 eV along c, 1.65 along a and 1.56 along b, with a root mean square of 1.68. On their own k-mesh, these sums have 0.11 states per eV and atom at the Fermi level.", "The resistivity times λ is 43.8 × 10⁻¹⁶ Ω m² along c, 52.6 along a and 64.4 along b, with a harmonic mean of 52.3."]}, "run_times": {"this_property": ["r²SCAN single point with band energies, 15 runs (18 atoms, 576 k-points, spin-polarised): from 20 s (bands at 99 k-points) to 47 s (bands at 716 k-points) on 16 vCPUs (AMD EPYC), summing to 9.5 min.", "BoltzTraP2, band interpolation and Boltzmann transport, 4 runs (18 atoms, 12 bands): from 4 s (99 irreducible k-points) to 14 s (1,536 irreducible k-points) on 4 vCPUs (AMD EPYC), summing to 28 s.", "BoltzTraP2, band interpolation and Boltzmann transport (18 atoms, 12 bands, 4,301 irreducible k-points): 63 s on 32 vCPUs (AMD EPYC).", "Together these used 3.1 vCPU-hours."]}}